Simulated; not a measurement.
{"formula": "Na3Li(SO4)2·6H2O", "space_group": "R3c", "property": "relaxed structure and ground state", "method": {"name": "r²SCANh", "program": "dft", "in_general": "The crystal is relaxed with density functional theory in a plane-wave PAW code, using r²SCANh, a hybrid of r²SCAN with a tenth of exact exchange, with spin. DFT starts from a learned potential's guess (PET-MAD or PET-OMat) where that lies near the starting structure, and from the starting structure too where the guess goes far. A few collinear magnetic orders are tried wherever a moment survives, and the relaxation keeps the starting symmetry unless such an order lowers it. All this is at 0 K, for perfectly ordered crystals, without zero-point energy, spin–orbit coupling, a Hubbard U or long-range dispersion forces. Here r²SCAN relaxes each crystal first and searches its magnetic orders. r²SCANh then relaxes it again on a coarser k-mesh, and its energy is corrected to the usual mesh by the change that r²SCAN shows between the two. That leaves an error of about 2 meV per atom in an insulator, and up to 20 in a metal. Where both functionals give a crystal no moments and a gap of over 0.15 eV, and r²SCAN shows that the coarser mesh displaces its structure, that is corrected in the same way."}, "structure": {"cell": {"a": 8.36, "c": 29.971}, "sites": [["Na", "18b", 0.0296, 0.2636, 0], ["Li", "6a", 0, 0, 0.2604], ["H", "18b", 0.0025, 0.3281, 0.8744], ["H", "18b", 0.0388, 0.4382, 0.4591], ["H", "18b", 0.1004, 0.34, 0.4249], ["H", "18b", 0.1487, 0.4564, 0.2395], ["S", "6a", 0, 0, 0.1491], ["S", "6a", 0, 0, 0.3985], ["O", "6a", 0, 0, 0.1976], ["O", "6a", 0, 0, 0.4477], ["O", "18b", 0.0606, 0.1886, 0.3816], ["O", "18b", 0.1211, 0.4271, 0.208], ["O", "18b", 0.1449, 0.4284, 0.4496], ["O", "18b", 0.1854, 0.4867, 0.2985]], "relaxed_in": "r²SCANh", "starting_structure": "a calculated one from the Open Quantum Materials Database", "before_relaxation": {"space_group": "R3c", "cell": {"a": 8.251, "c": 29.656}, "sites": [["Na", "18b", 0.03, 0.2608, 0], ["Li", "6a", 0, 0, 0.2619], ["H", "18b", 0.0055, 0.3261, 0.8746], ["H", "18b", 0.0327, 0.4371, 0.4593], ["H", "18b", 0.0995, 0.3383, 0.4242], ["H", "18b", 0.1503, 0.4543, 0.2407], ["S", "6a", 0, 0, 0.1489], ["S", "6a", 0, 0, 0.3978], ["O", "6a", 0, 0, 0.198], ["O", "6a", 0, 0, 0.4479], ["O", "18b", 0.0655, 0.1936, 0.3806], ["O", "18b", 0.121, 0.4247, 0.2082], ["O", "18b", 0.1422, 0.4257, 0.4503], ["O", "18b", 0.1828, 0.4827, 0.2978]]}}, "values": {"volume_Å3_per_atom": 9.45, "density_g_per_cm3": 2.07, "formation_energy_eV_per_atom": -1.472, "band_gap_eV": 6.86, "least_direct_gap_eV": 6.86, "magnetic_order": "none"}, "notes_on_the_results": {"notes": ["Relaxed Na₃Li(SO₄)₂·6H₂O: space group R3c, 64 atoms in the primitive cell, 9.45 Å³ per atom, 2.07 g/cm³", "Neighbours: Na has 6 O at 2.34 to 2.61 Å [NaO₆ octahedron, uneven bonds, angles 78 to 104°]. Li has 4 O (1 at 1.88 and 3 at 1.94 Å) [LiO₄ tetrahedron]. H1, H2 and H4 have 1 O at 0.97 Å, and face 1 O at 1.79 to 1.93 Å (O–H···O 161 to 174°). H3 has 1 O at 0.98 Å, and faces 1 O at 1.72 Å (O–H···O 170°). S1 and S2 have 4 O at 1.45 to 1.48 Å. O1 has 1 S at 1.45 Å and 1 Li at 1.88 Å. O2 has 1 S at 1.47 Å and 3 Na at 2.61 Å. O3 and O6 have 1 S at 1.48 Å and 1 Na at 2.34 to 2.47 Å. O4 has 2 H at 0.97 Å (104° apart) and 2 Na at 2.35 and 2.36 Å (Na–O–Na 101°). O5 has 2 H at 0.97 and 0.98 Å (105° apart), 1 Li at 1.94 Å and 1 Na at 2.40 Å. The shortest Na–Na distance is 3.62 Å and Na–Li 3.74 Å.", "Formation energy: −1.472 eV per atom, from bcc Na (space group Im-3m), bcc Li (space group Im-3m), H₂ molecules, orthorhombic S₈ (space group Fddd) and O₂ molecules.", "Magnetism: no moments.", "r²SCAN had relaxed the crystal to 9.49 Å³ per atom.", "Band gap (r²SCANh): 6.86 eV, direct, at Γ. On this structure r²SCAN's gap is 5.94 eV, and direct."]}, "run_times": {"this_calculation": ["The learned potential PET-MAD, first guess at the structure, which DFT may not use (64 atoms): 16 s on 4 vCPUs (Intel Xeon).", "r²SCAN single point, 3 runs (64 atoms): from 17 s (25 k-points, spin-polarised) to 33 s (108 k-points) on 16 vCPUs, summing to 68 s.", "r²SCAN single point (64 atoms, 2×2×2 k-mesh): 10 s on 4 vCPUs (AMD EPYC).", "r²SCAN relaxation (64 atoms, 25 k-points, 5 steps): 43 s on 16 vCPUs (AMD EPYC).", "r²SCANh relaxation (64 atoms, 2×2×2 k-mesh, 6 steps): 86 s on 16 vCPUs (Intel Xeon).", "r²SCAN single point with band energies, 2 runs (64 atoms, 25 k-points): 7 s (bands at 4 k-points) and 44 s (bands at 26 k-points) on 16 vCPUs.", "r²SCANh single point (64 atoms, 16 k-points): 29 s on 16 vCPUs (AMD EPYC).", "Together these used 76 vCPU-minutes."]}}